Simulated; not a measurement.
{"material": "W(110) on BaO-ended BaZrO₃(001) (cubic perovskite structure)", "family": "metal films on oxides and halides", "design": {"metal": "W(110)", "substrate": "BaZrO3(001):BaO"}, "interface": "W(110) on BaO-ended BaZrO₃(001) (cubic perovskite structure)", "metal_structure": "bcc", "model": "A clean film on a clean face, at 0 K. It is strained to a common cell with at least six of its atoms to a layer, and never to a smaller one or a multiple of that, even where the two lattices match, so it usually meets the face at many different sites. The work of adhesion is the work to part them, or twice the metal's surface energy if that is less. The contact angle follows from it by the Young–Dupré equation.", "method": "r²SCAN+rVV10 with PAW at 450 eV, in the DFT code. The learned potential PET-MAD searched for the face's reconstruction and the film's placing, and DFT relaxed the lowest that it found, with the ceramic's lower half held and the film's outer layers rigid. There is no dipole correction. Each material's crystal and surface energy, and an insulator's band edges, were calculated once beforehand, and aren't among this design's timed runs.", "check_against_measurements": {"summary": "The work of adhesion was compared with published wetting, mostly read at second hand (Harding 1970, Ogino 1973, Li 1992, Gladkikh 2015, and others). Nearly all is of liquid drops, whose works were divided by 0.78, the median ratio of the liquids' measured tensions to the calculated surface energies. On 46 pairs, changes were 0.73 J/m² off, against 0.84 for predicting none, but changes of substrate alone were no better than predicting none, and Fe, Co and Ni on silica came out about 1 J/m² too low. So the least change is supported only for a change of metal. A single contact angle, fitted to all pairs, does better, at 0.60. Pairs that reacted in the laboratory were left out, though some are allowed here, such as Ti on MgO. The angle was not scored, and the height and the barrier are unchecked. Three pairs that were found later, on Y₂O₃ and BaTiO₃, were missed by 0.4 to 0.6 J/m², and leave those figures nearly as they are. Only 16 of the listed crystals were compared, so the rest are unchecked, as are films of Sb, Bi and compounds.", "properties": {"work of adhesion": {"bar": "missed, with an error in a change of 0.73 J/m² where at most 0.45 was allowed, and 73% of signs right where 80% were needed", "least_change_taken_as_resolved": "0.8 J/m²"}}, "failed": {"a work of adhesion's change between two substrates": "an error in a change of 0.68 J/m², against a bar of 0.45 and 0.60 for predicting no change"}}, "caution": "Some of these results are doubtful; see the notes after them.", "work_of_adhesion_J_per_m2": 1.03, "work_to_part_J_per_m2": 1.03, "work_to_part_before_sides_relax_J_per_m2": 2.25, "work_to_part_by_PET_MAD_J_per_m2": 0.65, "given_back_as_sides_relax_J_per_m2": {"film": 0.53, "ceramic": 0.68}, "contact_angle_degrees": 137, "metal_surface_energy_J_per_m2": 3.91, "ceramic_surface_energy_mean_of_both_faces_J_per_m2": 1.36, "first_layer_above_highest_ceramic_atom_angstrom": 2.39, "first_layer_to_nearest_ceramic_atom": {"W–Ba": {"least_angstrom": 3.37, "mean_angstrom": 3.71, "film_atoms": 15, "film_atoms_near_the_least": 7, "near_means_within_angstrom": 0.35}, "W–O": {"least_angstrom": 1.85, "mean_angstrom": 3.45, "film_atoms": 15, "film_atoms_near_the_least": 2, "near_means_within_angstrom": 0.35}, "W–Zr": {"least_angstrom": 4.81, "mean_angstrom": 5.57, "film_atoms": 15, "film_atoms_near_the_least": 2, "near_means_within_angstrom": 0.35}}, "in_the_top_angstrom_of_a_cell_of_the_bare_face": "1 O and 1 Ba", "area_angstrom2": 105.5, "film_principal_strains": [0.0275, -0.0313], "angle_as_laid_between_film_shortest_in_plane_bond_and_face_shortest_repeat_degrees": 18.4, "k_mesh": [3, 2, 1], "electron_barrier_with_HSE06_edges_eV": 1.35, "ceramic_HSE06_gap_on_its_mesh_eV": 4.71, "barrier_range_over_the_middle_atoms_eV": 1.57, "barrier_definition": "The bulk's HSE06 conduction edge, lined up on the electrostatic potential at the slab's middle atoms, less the slab's r²SCAN+rVV10 Fermi level. The range is the span of those atoms' line-ups. That span is between single sites of a thin, relaxed slab, and isn't the mean's error. In 173 test designs the innermost atoms alone moved the mean by at most about 0.25 eV.", "bulk_HSE06_and_r2SCAN_edges_seconds_on_16_CPUs": 10, "structure_relaxed_by_PET_MAD": {"cell_angstrom": [[-8.387, 0.0, 0.0], [-4.193, -12.58, 0.0], [0.0, 0.0, 27.194]], "elements": ["Ba", "Ba", "Ba", "Ba", "Ba", "Ba", "O", "O", "O", "O", "O", "O", "Zr", "Zr", "Zr", "Zr", "Zr", "Zr", "O", "O", "O", "O", "O", "O", "O", "O", "O", "O", "O", "O", "Ba", "Ba", "Ba", "Ba", "Ba", "Ba", "O", "O", "O", "O", "O", "O", "Zr", "Zr", "Zr", "Zr", "Zr", "Zr", "O", "O", "O", "O", "O", "O", "O", "O", "O", "O", "O", "O", "W", "W", "W", "W", "W", "W", "W", "W", "W", "W", "W", "W", "W", "W", "W", "W", "W", "W", "W", "W", "W", "W", "W", "W", "W", "W", "W", "W", "W", "W", "W", "W", "W", "W", "W", "W", "W", "W", "W", "W", "W", "W", "W", "W", "W", "W", "W", "W", "W", "W", "W", "W", "W", "W", "W", "W", "W", "W", "W", "W"], "positions_angstrom": [[-8.472, -8.264, 11.73], [-8.46, -4.251, 11.729], [-4.099, -8.295, 11.726], [-4.173, -4.296, 11.717], [-8.385, -12.588, 11.744], [-4.176, -12.593, 11.661], [-6.2, -10.98, 12.522], [-6.317, -6.214, 11.664], [-10.423, -10.443, 11.682], [-10.495, -6.282, 11.645], [-2.085, -2.122, 11.684], [-6.37, -1.928, 12.357], [-6.285, -10.489, 9.502], [-6.3, -6.292, 9.716], [-10.468, -10.467, 9.738], [-2.102, -6.282, 9.637], [-2.109, -2.111, 9.738], [-6.295, -2.099, 9.517], [-8.324, -10.508, 9.725], [-8.388, -6.298, 9.58], [-4.234, -10.495, 9.742], [-4.204, -6.31, 9.592], [-4.246, -2.075, 9.742], [-8.344, -2.082, 9.709], [-6.29, -8.457, 9.809], [-6.288, -4.134, 9.716], [-10.478, -8.395, 9.588], [-2.108, -4.18, 9.58], [-2.092, 0.042, 9.687], [-6.288, -0.038, 9.692], [-8.387, -8.387, 7.491], [-8.387, -4.193, 7.491], [-4.193, -8.387, 7.491], [-4.193, -4.193, 7.491], [-4.193, 0.0, 7.491], [0.0, 0.0, 7.491], [-6.29, -10.483, 7.491], [-6.29, -6.29, 7.491], [-10.483, -10.483, 7.491], [-2.097, -6.29, 7.491], [-2.097, -2.097, 7.491], [-6.29, -2.097, 7.491], [-6.29, -10.483, 5.516], [-6.29, -6.29, 5.516], [-10.483, -10.483, 5.516], [-10.483, -6.29, 5.516], [-2.096, -2.096, 5.516], [-6.29, -2.096, 5.516], [-8.387, -10.483, 5.502], [-8.387, -6.29, 5.502], [-4.194, -10.483, 5.502], [-4.194, -6.29, 5.502], [-4.194, -2.097, 5.502], [-8.387, -2.097, 5.502], [-6.29, -8.387, 5.5], [-6.29, -4.193, 5.5], [-10.483, -8.387, 5.5], [-2.097, -4.193, 5.5], [-2.097, -0.0, 5.5], [-6.29, -0.0, 5.5], [-12.847, -16.123, 15.075], [-15.084, -17.799, 15.036], [-17.329, -19.482, 15.072], [-11.459, -11.963, 15.046], [-13.643, -13.602, 15.033], [-15.958, -15.275, 15.057], [-18.182, -16.946, 15.059], [-12.001, -18.627, 15.065], [-14.246, -20.318, 15.062], [-12.263, -9.424, 15.074], [-14.537, -11.038, 14.362], [-16.774, -12.771, 15.085], [-10.592, -14.486, 14.205], [-15.345, -8.562, 15.068], [-9.197, -10.262, 15.057], [-11.295, -16.508, 17.215], [-13.553, -18.217, 17.228], [-15.781, -19.895, 17.232], [-9.927, -12.385, 17.205], [-12.153, -14.022, 17.205], [-14.385, -15.7, 17.228], [-16.616, -17.375, 17.232], [-18.857, -19.056, 17.238], [-8.516, -8.158, 17.234], [-10.754, -9.838, 17.231], [-12.989, -11.517, 17.21], [-15.206, -13.15, 17.195], [-17.459, -14.868, 17.21], [-13.842, -9.033, 17.205], [-16.065, -10.67, 17.207], [-12.848, -16.123, 19.459], [-15.084, -17.8, 19.459], [-17.321, -19.478, 19.459], [-11.45, -11.93, 19.459], [-13.686, -13.607, 19.459], [-15.923, -15.284, 19.459], [-18.159, -16.962, 19.459], [-12.009, -18.639, 19.459], [-14.246, -20.316, 19.459], [-12.289, -9.414, 19.459], [-14.525, -11.091, 19.459], [-16.762, -12.768, 19.459], [-10.611, -14.446, 19.459], [-15.364, -8.575, 19.459], [-9.214, -10.252, 19.459], [-11.31, -16.542, 21.694], [-13.547, -18.22, 21.694], [-15.783, -19.897, 21.694], [-9.912, -12.349, 21.694], [-12.149, -14.026, 21.694], [-14.385, -15.704, 21.694], [-16.622, -17.381, 21.694], [-18.858, -19.058, 21.694], [-8.515, -8.156, 21.694], [-10.751, -9.833, 21.694], [-12.988, -11.51, 21.694], [-15.224, -13.188, 21.694], [-17.46, -14.865, 21.694], [-13.826, -8.994, 21.694], [-16.063, -10.672, 21.694]]}, "structure_relaxed_by_DFT": {"cell_angstrom": [[-8.387, 0.0, 0.0], [-4.193, -12.58, 0.0], [0.0, 0.0, 27.194]], "elements": ["Ba", "Ba", "Ba", "Ba", "Ba", "Ba", "O", "O", "O", "O", "O", "O", "Zr", "Zr", "Zr", "Zr", "Zr", "Zr", "O", "O", "O", "O", "O", "O", "O", "O", "O", "O", "O", "O", "Ba", "Ba", "Ba", "Ba", "Ba", "Ba", "O", "O", "O", "O", "O", "O", "Zr", "Zr", "Zr", "Zr", "Zr", "Zr", "O", "O", "O", "O", "O", "O", "O", "O", "O", "O", "O", "O", "W", "W", "W", "W", "W", "W", "W", "W", "W", "W", "W", "W", "W", "W", "W", "W", "W", "W", "W", "W", "W", "W", "W", "W", "W", "W", "W", "W", "W", "W", "W", "W", "W", "W", "W", "W", "W", "W", "W", "W", "W", "W", "W", "W", "W", "W", "W", "W", "W", "W", "W", "W", "W", "W", "W", "W", "W", "W", "W", "W"], "positions_angstrom": [[-8.469, -8.303, 11.695], [-8.469, -4.268, 11.701], [-4.078, -8.305, 11.696], [-4.148, -4.29, 11.682], [-8.373, -12.605, 11.727], [-4.19, -12.616, 11.666], [-6.203, -11.005, 12.588], [-6.286, -6.226, 11.661], [-10.388, -10.395, 11.658], [-10.501, -6.308, 11.63], [-2.103, -2.106, 11.652], [-6.383, -1.904, 12.462], [-6.281, -10.493, 9.498], [-6.292, -6.297, 9.715], [-10.467, -10.475, 9.724], [-2.097, -6.293, 9.623], [-2.105, -2.113, 9.715], [-6.294, -2.102, 9.51], [-8.32, -10.52, 9.706], [-8.382, -6.285, 9.584], [-4.23, -10.488, 9.751], [-4.201, -6.318, 9.575], [-4.246, -2.073, 9.721], [-8.344, -2.098, 9.705], [-6.3, -8.456, 9.802], [-6.277, -4.138, 9.725], [-10.463, -8.399, 9.558], [-2.118, -4.188, 9.584], [-2.077, 0.039, 9.668], [-6.299, -0.043, 9.702], [-8.387, -8.387, 7.491], [-8.387, -4.193, 7.491], [-4.193, -8.387, 7.491], [-4.193, -4.193, 7.491], [-4.193, 0.0, 7.491], [0.0, 0.0, 7.491], [-6.29, -10.483, 7.491], [-6.29, -6.29, 7.491], [-10.483, -10.483, 7.491], [-2.097, -6.29, 7.491], [-2.097, -2.097, 7.491], [-6.29, -2.097, 7.491], [-6.29, -10.483, 5.516], [-6.29, -6.29, 5.516], [-10.483, -10.483, 5.516], [-10.483, -6.29, 5.516], [-2.096, -2.096, 5.516], [-6.29, -2.096, 5.516], [-8.387, -10.483, 5.502], [-8.387, -6.29, 5.502], [-4.194, -10.483, 5.502], [-4.194, -6.29, 5.502], [-4.194, -2.097, 5.502], [-8.387, -2.097, 5.502], [-6.29, -8.387, 5.5], [-6.29, -4.193, 5.5], [-10.483, -8.387, 5.5], [-2.097, -4.193, 5.5], [-2.097, -0.0, 5.5], [-6.29, -0.0, 5.5], [-12.834, -16.106, 15.092], [-15.081, -17.791, 15.033], [-17.348, -19.464, 15.073], [-11.464, -11.955, 15.061], [-13.676, -13.586, 15.048], [-15.93, -15.267, 15.047], [-18.166, -16.919, 15.075], [-11.999, -18.634, 15.065], [-14.264, -20.31, 15.062], [-12.303, -9.418, 15.089], [-14.554, -11.061, 14.436], [-16.788, -12.765, 15.089], [-10.598, -14.459, 14.316], [-15.385, -8.585, 15.085], [-9.248, -10.257, 15.045], [-11.297, -16.503, 17.215], [-13.55, -18.21, 17.217], [-15.795, -19.89, 17.218], [-9.934, -12.377, 17.209], [-12.15, -14.014, 17.21], [-14.389, -15.693, 17.219], [-16.615, -17.368, 17.219], [-18.864, -19.051, 17.234], [-8.531, -8.155, 17.223], [-10.762, -9.833, 17.221], [-13.004, -11.515, 17.213], [-15.213, -13.148, 17.198], [-17.461, -14.857, 17.211], [-13.852, -9.026, 17.207], [-16.08, -10.671, 17.21], [-12.854, -16.118, 19.463], [-15.09, -17.795, 19.463], [-17.327, -19.472, 19.463], [-11.456, -11.924, 19.463], [-13.692, -13.602, 19.463], [-15.929, -15.279, 19.463], [-18.165, -16.956, 19.463], [-12.015, -18.634, 19.463], [-14.252, -20.311, 19.463], [-12.295, -9.408, 19.463], [-14.531, -11.086, 19.463], [-16.768, -12.763, 19.463], [-10.617, -14.44, 19.463], [-15.37, -8.57, 19.463], [-9.22, -10.247, 19.463], [-11.316, -16.537, 21.698], [-13.553, -18.214, 21.698], [-15.789, -19.892, 21.698], [-9.918, -12.344, 21.698], [-12.155, -14.021, 21.698], [-14.391, -15.698, 21.698], [-16.628, -17.376, 21.698], [-18.864, -19.053, 21.698], [-8.521, -8.15, 21.698], [-10.757, -9.828, 21.698], [-12.994, -11.505, 21.698], [-15.23, -13.182, 21.698], [-17.466, -14.86, 21.698], [-13.832, -8.989, 21.698], [-16.069, -10.666, 21.698]]}, "notes_on_the_results": {"warnings": ["This interface has reacted: the film has pulled 2 O out of place, breaking each one's shortest bond to the ceramic. So these works are not those of an intact interface.", "The ceramic's top, from which the height is taken, is at its highest O, and 0.89 Å above the bare face's. Of the atoms in its outer 1 Å, 2 of 6 O have risen by 0.76 to 0.90 Å and 6 of 6 Ba have risen by 0.11 to 0.18 Å. The rest have kept their heights within 0.1 Å."]}, "run_times": ["search of a film's placings with PET-MAD (120 atoms): 102 s on 16 vCPUs (AMD EPYC).", "r²SCAN+rVV10 relaxation of a slab, 5 runs (60 to 120 atoms): 59 to 616 s each on 16 vCPUs (AMD EPYC, Intel Xeon).", "r²SCAN+rVV10 levels of a slab (120 atoms): 82 s on 16 vCPUs (AMD EPYC)."]}